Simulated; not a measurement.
{"fragment": "SiHCl2", "formula": "SiHCl2", "covered_by": "Si*, 18 in the cell, or 11.8 a nm²", "face": "TaSi₂(10-12)", "about": "Part of a network of reactions for the thermal atomic layer deposition of TaSi2 on itself. The slab was cut from the crystal at rev-vdW-DF2's lattice (a = 4.800, c = 6.586 Å), and is 7.6 Å thick, with its lowest 52% of atoms held and Si outermost. In rev-vdW-DF2 it had the lowest surface energy of 24 endings of 6 low-index faces that aren't polar, each in its smallest cell, at chemical potentials midway between those of the film's equilibria with its two neighbouring solids. In rev-vdW-DF2's tests of this slab with Cl, CO and an adatom, a finer k-mesh than the energies' moved an energy of adsorption by up to 0.009 eV (0.6%), a wider cell (where the site was the same) by 0.01 eV (0.7%), and more held layers by 0.06 eV (3.8%), where the percentages are of those energies' mean size.", "method": "Plane-wave PAW DFT in our DFT code. rev-vdW-DF2 made the structures and vibrations, from starts that learned potentials proposed, and r²SCAN+rVV10, optB88-vdW and RPBE are single points on those structures. optB88-vdW is close kin to rev-vdW-DF2, so their agreement shows little. RPBE has no dispersion, so it binds large fragments too weakly, to the slab and to each other. A star marks what is adsorbed. Energies are electronic, with no zero-point energy unless they say so. PET-MAD ran with D3 dispersion. The slab is Ta27Si60, with its lowest 45 atoms held, in a cell of 1.53 nm² by 27.5 Å, with a dipole correction. Its k-mesh is 2×2 shifted for structures and 3×3 shifted for energies, which are extrapolated from a Gaussian smearing of 0.2 eV. Each energy had a search for lower electronic states. rev-vdW-DF2's also tested for a magnet, and the other methods have spin only where it found one. In a bond or a structure the slab's atoms are marked (s) and the layer's (l), and z is from the slab's highest atom under the layer alone. Atoms count as bonded within 1.22 times the sum of their covalent radii plus 0.1 Å, and hollows of different stacking aren't told apart. Wavenumbers are with the slab held still, so by the reduced mass the stretch of a bond to one of its atoms is too low, by up to about half where that atom is much the lighter. The layer is held still too, so the stretch of a heavy atom's bond to one of its light atoms can be several times too low. The layer serves as the surface. Its atoms stay near their places in the lowest arrangement found in which all touch the slab, and none of the slab's moves by over about 1.8 Å. Each energy is taken against that layer alone. Whatever the equation names is added to the whole layer. Whether such a layer would form, or last at a process's temperature, isn't tested here.", "the_layer_alone_in_rev-vdW-DF2": {"copies_by_their_bonds": {"Si to 1 Si and 1 Ta": 5, "Si to 3 Si and 1 Ta": 4, "Si to 2 Si and 2 Ta": 4, "Si to 1 Si": 2, "Si to 4 Si and 2 Ta": 1, "Si to 1 Si and 2 Ta": 1, "no bond to the slab": 1}, "contacts_of_bonding_length_between_copies": {"Si–Si": 20}, "it_rebuilds_the_face": "It moves atoms of the slab by up to about 1.6 Å."}, "known_errors": ["Against 9 binding energies of H, O and small molecules on Ru, Rh and Ir, derived from measurements, the mean absolute error was 0.33 eV (29% of the mean size) in rev-vdW-DF2, 0.49 (43%) in r²SCAN+rVV10, 0.33 (29%) in optB88-vdW and 0.29 (25%) in RPBE. In rev-vdW-DF2, all of them were too strong. RPBE's error is mostly that of NH₃ and two alkanes, which it binds too weakly or not at all. In rev-vdW-DF2, 7 differences between them of over 0.2 eV (0.61 on average) were 25% off, and 100% had the right sign. So rev-vdW-DF2 missed our pass mark (0.2 eV and 25%, with differences under 50% off and 85% right in sign). Trends between faces are barely tested. No measured case had a halogen, a precursor or a large ligand, or was on Mo or a compound.", "That check is of clean faces. Among spectators only two values were checked, water's binding among O on Ru and CO's barrier to burning among O on Rh (with 0.44 of a layer, against the measured 0.5), and the mean absolute error was 0.18 eV (20% of the mean size) in rev-vdW-DF2, 0.33 (37%) in r²SCAN+rVV10, 0.18 (21%) in optB88-vdW and 0.27 (30%) in RPBE. These are too few for a pass.", "A lower arrangement may exist. A fragment that is no step's reactant has seldom had such a start.", "Of 161 random states and tops on covered faces, a search twice as long from another seed found one lower by over 0.1 eV for 29 (18%), by 1.12 eV at most, and only a higher one for 25. It found one for 1 of the 2 that had none.", "In 14 random cases with no spin in the narrower cells, VASP's r²SCAN+rVV10 gave the saddles' heights over their two ends within 0.008 eV of this program's on average (1.0% of their mean size), and 0.04 eV at worst."], "search": "The learned potential PET-MAD relaxed 112 starts, and then 64 changes to the lowest. Another learned potential relaxed the lowest again, with more starts. DFT relaxed 5 of the proposed structures.", "reaction": "2 HCl(g) + SiH4(g) → SiHCl2* + 2.5 H2(g)", "its_energy_eV": {"covered": {"rev-vdW-DF2": -2.54, "r²SCAN+rVV10": -2.66, "optB88-vdW": -2.65, "RPBE": -1.86, "range": "0.80 eV, 33% of their mean size (0.12 eV without RPBE)", "signs": "agree"}}, "in_rev-vdW-DF2": {"bonded": "Si to 1 Si", "bonds_to_the_slab_Å": {"Si2–Si(l)": [2.34]}, "own_bonds_Å": {"Cl1–Si2": 2.07, "Si2–H3": 1.49, "Si2–Cl4": 2.08}, "bader_charge_e": -0.13, "bader_charges_e": {"Cl1": -0.74, "Si2": 1.97, "H3": -0.62, "Cl4": -0.74}, "work_function_eV": {"the_layer_alone": 4.92, "with_it": 4.9}, "wavenumbers_cm-1": "23 28 37 97 105 187 302 485 534 700 744 2165", "structure_Å": "Cl1 0.00 0.00 4.23; Si2 1.94 0.50 3.71; H3 2.47 1.41 4.76; Cl4 3.13 -1.20 3.72; Si(l) 1.91 1.29 1.51"}, "notes": ["So that value says nothing of the layer's effect, and isn't given."], "run_times": ["a search for a fragment's layers with the learned potential PET-MAD (120 atoms): 3,167 s on 16 vCPUs (AMD EPYC).", "anneals by molecular dynamics, and relaxations with a learned potential, and not DFT (105 atoms): 94 s on one shared H100.", "relaxations with a learned potential, and not DFT, 2 runs (105 to 109 atoms): 2 to 11 s each on one shared H100.", "rev-vdW-DF2 relaxation of a slab in our DFT code, 10 runs (105 to 109 atoms): 73 to 701 s each on 16 vCPUs (AMD EPYC, Intel Xeon).", "rev-vdW-DF2 single point on a slab in our DFT code, with a search for lower electronic states, 4 runs (105 to 109 atoms): 32 to 532 s each on 16 vCPUs (AMD EPYC, Intel Xeon).", "a search for a fragment's poses with the learned potential PET-MAD (109 atoms): 798 s on 16 vCPUs (Intel Xeon).", "r²SCAN+rVV10 single point on a slab in our DFT code, with a search for lower electronic states, 2 runs (105 to 109 atoms): 339 to 628 s each on 16 vCPUs (Intel Xeon).", "optB88-vdW single point on a slab in our DFT code, with a search for lower electronic states, 2 runs (105 to 109 atoms): 74 to 84 s each on 16 vCPUs (AMD EPYC).", "RPBE single point on a slab in our DFT code, with a search for lower electronic states, 2 runs (105 to 109 atoms): 63 to 79 s each on 16 vCPUs (AMD EPYC).", "rev-vdW-DF2 force constants of an adsorbate by finite differences in our DFT code (109 atoms): 996 s on 16 vCPUs (Intel Xeon)."]}